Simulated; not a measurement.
{"formula": "Cu5Ag3", "space_group": "P4/mmm", "property": "relaxed structure and formation energy", "method": {"name": "r²SCAN", "program": "dft", "known_error": "On alloys and other crystals with few anions or none in our tests, it missed measured formation enthalpies by 0.05 eV per atom and volumes by 1.5% on average. Its competing phases and elements may have used any of our builds. Put on one zero, their energies agreed within 0.13 meV per atom in nine of ten, but about one magnetic run in fifty ended in another state."}, "notes": ["A learned potential took the relaxation's first steps, and DFT finished it. No distortion of lower symmetry was looked for, except any that an order of spins or orbitals brings, so the crystal may be unstable against one.", "The hull is built from a list of measured and predicted phases of these elements, in the same method. Most of those were relaxed by a learned potential and then loosely by DFT, which in a few left the potential's cell as it was.", "In our tests the cohesive energies of 22 transition metals missed by 0.4 eV per atom on average, and a compound carries its elements' errors in proportion.", "The states at the Fermi level are averaged over about 0.1 eV.", "A label such as Cu1 counts that element's sites, in the structure's order.", "The formation energy is relative to fcc Cu and fcc Ag.", "Our list of phases has no other structure of this formula, so none was compared."], "structure": {"cell": {"a": 2.814, "c": 13.792}, "sites": [["Cu", "1a", 0, 0, 0], ["Cu", "2g", 0, 0, 0.2113], ["Cu", "2h", 0.5, 0.5, 0.1058], ["Ag", "1b", 0, 0, 0.5], ["Ag", "2h", 0.5, 0.5, 0.344]], "relaxed_in": "r²SCAN", "before_relaxation": {"source": "a calculated one from the Open Quantum Materials Database", "space_group": "P4/mmm", "cell": {"a": 2.851, "c": 13.81}, "sites": [["Cu", "1a", 0, 0, 0], ["Cu", "2g", 0, 0, 0.213], ["Cu", "2h", 0.5, 0.5, 0.1065], ["Ag", "1b", 0, 0, 0.5], ["Ag", "2h", 0.5, 0.5, 0.3455]]}}, "values": {"formation_energy_eV_per_atom": 0.054, "energy_above_hull_meV_per_atom": 54, "cohesive_energy_eV_per_atom": 3.46, "band_gap_eV": 0.0, "states_at_fermi_level_per_eV_per_atom": 0.29, "unenhanced_sommerfeld_coefficient_mJ_per_K2_per_mol_of_atoms": 0.68, "density_g_per_cm3": 9.75, "volume_Å3_per_atom": 13.65, "magnetic_order": "none", "dimensions_of_bonding": 3, "is_polar": false, "nearest_neighbours_Å": {"Cu–Cu": 2.46, "Cu–Ag": 2.7, "Ag–Ag": 2.81}, "neighbours": {"Cu1": "14 Cu (8 at 2.47, 4 at 2.81 and 2 at 2.91 Å)", "Cu2": "9 Cu (4 at 2.46, 4 at 2.81 and 1 at 2.91 Å) and 4 Ag at 2.70 Å", "Cu3": "13 Cu (8 at 2.46 to 2.47 and 5 at 2.81 to 2.92 Å)", "Ag1": "12 Ag (4 at 2.81 and 8 at 2.93 Å) [cuboctahedron]", "Ag2": "4 Cu at 2.70 Å and 8 Ag (4 at 2.81 and 4 at 2.93 Å)"}, "lowest_mixture_of_other_formulas": [{"formula": "Cu", "share_of_atoms": 0.625}, {"formula": "Ag", "share_of_atoms": 0.375}], "energy_above_that_mixture_meV_per_atom": 54}, "notes_on_the_results": {"notes": ["The relaxed crystal is itself among the listed phases, one from OQMD.", "No lower state came from starting with parallel spins."]}, "run_times": {"relaxation_and_ground_state": ["The learned potential PET-MAD, first guess at the structure, which DFT may not use (8 atoms): 14 s on 4 vCPUs (AMD EPYC).", "r²SCAN single point, 5 runs (8 atoms): from 5 s (98 k-points, spin-polarised) to 23 s (784 k-points) on 4 vCPUs, summing to 58 s.", "r²SCAN relaxation (8 atoms, 507 k-points, 7 steps): 6 s on 16 vCPUs (AMD EPYC).", "r²SCAN single point with band energies (8 atoms, 392 k-points, bands at 213 k-points): 23 s on 4 vCPUs (Intel Xeon Platinum 8488C).", "Together these used 7.9 vCPU-minutes."]}}